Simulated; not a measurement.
{"formula": "SrMg2PtGe", "space_group": "I4mm", "property": "relaxed structure and formation energy", "method": {"name": "r²SCAN", "program": "our DFT code", "known_error": "On alloys and other crystals with few anions or none in our tests, it missed measured formation enthalpies by 0.05 eV per atom and volumes by 1.5% on average. Its competing phases and elements may have used any of our builds. Put on one zero, their energies agreed within 0.13 meV per atom in nine of ten, but about one magnetic run in fifty ended in another state."}, "notes": ["A learned potential took the relaxation's first steps, and DFT finished it. No distortion of lower symmetry was looked for, except any that an order of spins or orbitals brings, so the crystal may be unstable against one.", "The values with spin–orbit coupling rest on a further run, with no atom moved. All the others leave it out. In our tests on six compounds, our DFT code and VASP differed by 0.01 eV per atom on average in the coupling's effect on the formation energy.", "The hull is built from a list of measured and predicted phases of these elements, in the same method. Most of those were relaxed by a learned potential and then loosely by DFT, which in a few left the potential's cell as it was.", "In our tests the cohesive energies of 22 transition metals missed by 0.4 eV per atom on average, and a compound carries its elements' errors in proportion.", "The states at the Fermi level are averaged over about 0.1 eV.", "The formation energy is relative to fcc Sr (ferromagnetic in r²SCAN, unlike the real metal; the moments lower that metal by about 8 meV per Sr atom), hcp Mg, fcc Pt and diamond Ge.", "Our list of phases has no other structure of this formula, so none was compared."], "values": {"formation_energy_eV_per_atom": -0.704, "energy_above_hull_meV_per_atom": 50, "cohesive_energy_eV_per_atom": 3.66, "band_gap_eV": 0.0, "states_at_fermi_level_per_eV_per_atom": 0.38, "unenhanced_sommerfeld_coefficient_mJ_per_K2_per_mol_of_atoms": 0.9, "density_g_per_cm3": 5.97, "volume_Å3_per_atom": 22.47, "magnetic_order": "none", "formation_energy_with_spin_orbit_eV_per_atom": -0.687, "band_gap_with_spin_orbit_eV": 0.0, "states_at_fermi_level_with_spin_orbit_per_eV_per_atom": 0.39, "dimensions_of_bonding": 3, "is_polar": true, "nearest_neighbours_Å": {"Pt–Ge": 2.48, "Mg–Pt": 2.7, "Sr–Ge": 3.35}, "neighbours": {"Sr": "4 Ge at 3.35 Å, 4 Pt at 3.42 Å and 8 Mg (4 at 3.58 and 4 at 3.62 Å)", "Mg": "2 Pt at 2.70 Å, 2 Ge at 2.77 Å, 4 Mg at 3.15 Å and 4 Sr (2 at 3.58 and 2 at 3.62 Å) [distorted cuboctahedron]", "Pt": "1 Ge at 2.48 Å, 4 Mg at 2.70 Å and 4 Sr at 3.42 Å", "Ge": "1 Pt at 2.48 Å, 4 Mg at 2.77 Å and 4 Sr at 3.35 Å"}, "lowest_mixture_of_other_formulas": [{"formula": "SrMgGe", "space_group": "P4/nmm", "share_of_atoms": 0.48, "formation_energy_eV_per_atom": -0.64, "structure_is_by_analogy": true}, {"formula": "Mg3Pt2", "space_group": "C2/c", "share_of_atoms": 0.4, "formation_energy_eV_per_atom": -0.82, "structure_is_from": "our own calculations"}, {"formula": "SrPtGe", "space_group": "P2_13", "share_of_atoms": 0.12, "formation_energy_eV_per_atom": -0.996, "structure_is_from": "the Materials Project"}], "energy_above_that_mixture_meV_per_atom": 50}, "structure": {"cell": {"a": 4.455, "c": 11.32}, "sites": [["Sr", "2a", 0, 0, 0], ["Mg", "4b", 0, 0.5, 0.2474], ["Pt", "2a", 0, 0, 0.3829], ["Ge", "2a", 0, 0, 0.6016]], "relaxed_in": "r²SCAN", "before_relaxation": {"source": "a calculated one from the Open Quantum Materials Database", "space_group": "I4mm", "cell": {"a": 4.461, "c": 11.472}, "sites": [["Sr", "2a", 0, 0, 0], ["Mg", "4b", 0, 0.5, 0.25], ["Pt", "2a", 0, 0, 0.3863], ["Ge", "2a", 0, 0, 0.6043]]}}, "notes_on_the_results": {"notes": ["No moments survive from a start with parallel spins."]}, "run_times": {"relaxation_and_ground_state": ["The learned potential PET-MAD, first guess at the structure, which DFT may not use (5 atoms): 11 s on 4 vCPUs (AMD EPYC).", "Our DFT code, r²SCAN single point, 4 runs (5 atoms): from 6 s (75 k-points, spin-polarised) to 11 s (288 k-points, spin-polarised, light settings) on 4 vCPUs, summing to 34 s.", "Our DFT code, r²SCAN relaxation (5 atoms, 400 k-points, 5 steps): 12 s on 4 vCPUs (AMD EPYC).", "Our DFT code, r²SCAN single point with band energies (5 atoms, 400 k-points, bands at 184 k-points): 21 s on 4 vCPUs (AMD EPYC).", "Our DFT code, r²SCAN single point with density of states (5 atoms, 243 k-points, 1,944-point k-mesh for the density of states): 14 s on 4 vCPUs (Intel Xeon).", "Our DFT code, r²SCAN+SOC single point with density of states (5 atoms, 243 k-points, 1,944-point k-mesh for the density of states): 15 s on 16 vCPUs (AMD EPYC).", "Together these used 10 vCPU-minutes."]}}